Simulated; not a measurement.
{"formula": "Y2Co2B2CN", "space_group": "P4mm", "property": "altermagnetism and spin splitting", "method": {"name": "r²SCAN", "program": "dft", "known_error": "Its classing of a given order agreed with a second analysis for all 137 antiferromagnets in our tests, so it is as sure as the calculated order and structure."}, "notes": ["The remaining notes are on the crystal's structure and ground state.", "r²SCAN can give a metal moments that are too large, or that the real one lacks, and can choose the wrong order."], "structure": {"cell": {"a": 3.502, "c": 7.563}, "sites": [["Y", "1a", 0, 0, 0], ["Y", "1b", 0.5, 0.5, 0.3305], ["Co", "2c", 0.5, 0, 0.6713], ["B", "1a", 0, 0, 0.5222], ["B", "1b", 0.5, 0.5, 0.8201], ["C", "1a", 0, 0, 0.3202], ["N", "1b", 0.5, 0.5, 0.0158]], "relaxed_in": "r²SCAN", "starting_structure": "a calculated one from the Open Quantum Materials Database"}, "values": {"is_altermagnet": false, "largest_spin_moment_within_a_sphere_μB": 0.69}, "ground_state": {"method": "r²SCAN", "program": "dft", "energy_above_hull_meV_per_atom": 35, "magnetic_order": "antiferromagnetic"}, "notes_on_the_results": {"notes": ["In the calculated order, spins are parallel out to 7.43 Å, and opposed in all of the Co–Co pairs at 7.56 Å and in none at 7.83 Å. The real crystal's pattern can be another.", "It isn't an altermagnet, since a translation takes one spin's atoms to the other's, which makes the two spins' bands the same at every k-point. None of the orders that were searched is one."]}}